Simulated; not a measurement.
{"formula": "Cu2MnSb", "space_group": "P4/mmm", "property": "optical response and colour of a metal", "method": {"name": "r²SCAN", "program": "dft", "known_error": "In our tests on 21 metals, its reflectance near 633 nm missed the measured one by 4 percentage points in the median, but by 19 to 28 in copper, TiN and AuAl₂, and in an earlier test by 38 in VN."}, "notes": ["The spectrum is that of independent particles, without local fields or spin–orbit coupling. The free electrons' damping isn't calculated, but taken as 0.1 eV. The transitions between bands are smeared by 0.1 eV, and their lifetimes, which would smooth peaks and dips, are left out.", "A reflectance is a flat surface's at normal incidence, and the colour is that of its mirror reflection in daylight. They and ε are means over polarisations. The film is free-standing and has that mean ε, and the sunlight is AM1.5G. The sphere is far smaller than the wavelength, and a value for a range is a mean over photon energy. The dip is the lowest clear local minimum from 390 to 750 nm, and its place is only rough.", "r²SCAN puts the filled d bands of Cu too high, so any transitions from them begin too low, in a true metal by some tenths of an eV. These are the figures of the magnetic order that is given, and can change much with that order. The plasma energy and colour can be far off if the moments are false.", "The lowest plasmon is taken as the first energy at which ε₁ rises through zero with an ε₂ under 2, or under 5 if that zero is sharp. The strongest peak of energy loss can lie far higher. Over 8 eV ε₁ often grazes zero, so the plasmon can be many eV wide, and another zero could have counted. Its energy hasn't been tested against measurement.", "The remaining notes are on the crystal's structure and ground state.", "r²SCAN can give a metal moments that are too large, or that the real one lacks, and can choose the wrong order."], "values": {"unscreened_plasma_energy_of_free_electrons_eV": 4.61, "least_unscreened_plasma_energy_over_polarisations_eV": 4.27, "polarisation_of_plasmon_and_onset": "along c", "lowest_plasmon_eV": 15.43, "interband_onset_eV": null, "reflectance_percent": {"450 nm": 51, "550 nm": 62, "633 nm": 55, "650 nm": 55}, "permittivity_at_633_nm": {"ε1": 1.4, "ε2": 23}, "dip_in_reflectance": {"wavelength_nm": 660, "reflectance_percent": 55}, "interband_ε2": {"0.5 eV": 76, "0.75 eV": 61, "1 eV": 32, "1.25 eV": 25, "1.5 eV": 23, "2 eV": 24, "3 eV": 13, "5 eV": 7.6}, "colour_CIELAB": {"L*": 82, "a*": -7, "b*": 7, "C*": 10}, "sunlight_absorbed_by_an_opaque_piece_percent": 39, "daylight_through_a_10_nm_film_percent": 19, "width_of_hyperbolic_range_eV": 0.0, "absorption_of_a_small_sphere_in_water_um2_per_um3": {"400 to 700 nm": 16, "700 to 1350 nm": 5.5}, "mean_interband_ε2_from_800_to_2500_nm": 40}, "structure": {"cell": {"a": 3.931, "c": 3.929}, "sites": [["Cu", "2e", 0, 0.5, 0.5], ["Mn", "1a", 0, 0, 0], ["Sb", "1c", 0.5, 0.5, 0]], "relaxed_in": "r²SCAN", "starting_structure": "a calculated one from the Alexandria database"}, "ground_state": {"method": "r²SCAN", "program": "dft", "energy_above_hull_meV_per_atom": 139, "magnetic_order": "antiferromagnetic"}, "notes_on_the_results": {"notes": ["The free electrons' plasma energy is 4.61 eV (4.3 across c and 5.2 along c). The plasmon is given for light polarised along c, where the crystal conducts best. That polarisation's ε₁ first rises through zero at 1.61 eV, but with an ε₂ of 20 that is too damped to count as a plasmon. The lowest zero that is sharp, or has little loss, is the plasmon at 15.43 eV.", "For light polarised along c, the ε₂ of the transitions between bands is already over 1 at 0.3 eV, the lowest energy that is looked at, so no onset is given. A clear window, in which it stays under 1 just above the plasmon, is looked for only where the plasmon lies under 5 eV.", "The absorption of a small sphere of it in water has no strong, clear peak between 0.5 and 5 eV, but rises to 68 μm² per μm³ by 5 eV. The sphere's plasmon needs ε₁ near −3.5 and a small ε₂.", "From 1.61 eV to 1.81 eV, ε₁ is negative for one polarisation and positive for another. But to count as hyperbolic it has to be larger in size than ε₂ in both, and no such range is 0.05 eV wide. Within that stretch it comes nearest at 1.74 eV, where ε is −0.86 + 23i across c and 0.67 + 20i along c."]}, "run_times": {"this_property": ["r²SCAN single point with independent-particle optics (8 atoms, 1,728 k-points, 118 bands, k·p interpolation between the k-points, spin-polarised): 90 s on 16 vCPUs (AMD EPYC)."]}}